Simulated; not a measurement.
{"material": "amorphous Nb₀.₇Ga₀.₃O₂.₂ on Si", "family": "amorphous insulators on silicon, germanium and other cubic channels", "design": {"channel": "Si", "host": "Nb", "guest": "Ga", "share": 0.3, "nitrogen": 0}, "what": "one periodic stack of amorphous Nb₀.₇Ga₀.₃O₂.₂ and Si(001), with two interfaces", "formula": "Ga11Nb25O95Si88", "method": "A stack is periodic, with two abrupt interfaces on Si(001), and has no native oxide, interlayer, hydrogen or fixed charge. The insulator has just enough extra anions to take the electrons of the faces' cut bonds. The insulator was melted and quenched between the faces by the learned potential PET-MAD, with every mass set to 25 u, under restraints that keep the channel whole, its back bonds free of anions, the anions apart and the film unpolarised. Then r²SCAN relaxed it for up to about eight steps at one k-point, with the channel's inner planes held, and lined up the two sides by the potentials at their atoms. The insulator's edges are medians over 6 cells of the glass alone, which PET-MAD quenched and r²SCAN relaxed. They are from PBE0 with 1/ε∞ of exact exchange, in one snapshot of PET-MAD's zero-point and 300 K vibrations. The channel's edges are HSE06's at r²SCAN's lattice, with the valence edge raised as spin–orbit coupling raises r²SCAN's. The code is our DFT code, but for the channel's lattice and spin–orbit shift and the glass's ε∞, which are VASP's.", "check_against_measurements": {"summary": "This method failed its check, against internal photoemission from one group on 12 channels and photoemission from seven groups on silicon. Between channels, a change in the insulator's conduction edge over the channel's valence edge was 0.68 eV off (root mean square), where 0.5 was allowed and predicting no change gives 0.70. A change of insulator was 0.69 eV off for electrons, against 0.64, and 0.87 for holes, against 0.92. Without silica, both were about twice as far off as predicting no change. Against internal photoemission, the conduction edges of insulators other than silica lay 0.5 eV too low on silicon, on average, and 0.5 eV too high on germanium. Barriers for holes were 0.7 eV too high on average, and Al₂O₃'s and HfO₂'s on silicon 0.9 to 2.3 eV too high. Nine of the alloy channels weren't compared, SiGe among them. The channel's gap, which the barrier for electrons subtracts, is unchecked, as are the density, the permittivity and the bonds.", "properties": {}}, "caveats": ["The potential feels no long-range field, and it sets where the ions near the interface end up, and so the interface's dipole. Melting eight pairs again in r²SCAN moved their mean barriers by up to 0.7 eV, and the standard errors leave that out.", "A stack has a gap if r²SCAN gives it over 0.3 eV at its one k-point. The others are averaged in, and the mean is unsound if they are the majority.", "By our own rule, a cell is partly crystallised if its cations' strongest Bragg peak is over half a perfect crystal's. Glassy ones have 0.15 to 0.4 of it, and some lie between.", "The hybrid's gaps of these glasses can miss those of real films by about 2 eV either way. Silica's is 9.9 eV against a measured 8.9 (Afanas'ev and Stesmans, 2000)."], "this_stack": {"electron_barrier_ev": 0.064, "hole_barrier_ev": 4.486, "r2scan_gap_at_one_k_point_ev": 0.049}, "mean_of_all_stacks": {"electron_barrier_ev": 0.532, "hole_barrier_ev": 4.018, "percent_with_a_gap": 50.0}, "partly_crystallised": false, "strongest_bragg_peak_of_the_cations": 0.225, "mean_atom_of_the_channel_faces": {"bonds_to_insulator_anions": 2.062, "bonds_to_insulator_cations": 0.0, "bonds_along_the_face": 0.0, "share_with_under_four_bonds": 0.0}, "largest_force_left_ev_angstrom": 0.117, "quench_ps": 14.7, "structure_from_learned_potential": {"lattice_angstrom": [[10.88, 0.0, 0.0], [0.0, 10.88, 0.0], [0.0, 0.0, 34.819]], "sites_fractional": [["Si", 0.9773, 0.9742, 0.3903], ["Si", 0.2697, 0.2694, 0.3896], ["Si", 0.9646, 0.4865, 0.3904], ["Si", 0.2696, 0.7658, 0.396], ["Si", 0.479, 0.9738, 0.3923], ["Si", 0.773, 0.264, 0.3917], ["Si", 0.474, 0.4778, 0.3923], ["Si", 0.7755, 0.7637, 0.3872], ["Si", 0.1212, 0.3803, 0.3545], ["Si", 0.3758, 0.1213, 0.3527], ["Si", 0.1296, 0.8712, 0.3536], ["Si", 0.3742, 0.6279, 0.3535], ["Si", 0.6247, 0.373, 0.3543], ["Si", 0.8771, 0.1236, 0.3517], ["Si", 0.6229, 0.8715, 0.3525], ["Si", 0.8733, 0.623, 0.3469], ["Si", 0.0023, 0.251, 0.3134], ["Si", 0.2478, 0.9999, 0.3132], ["Si", 0.005, 0.7511, 0.3122], ["Si", 0.2486, 0.5024, 0.3141], ["Si", 0.5012, 0.2484, 0.3137], ["Si", 0.7475, 0.0, 0.3133], ["Si", 0.5005, 0.7468, 0.313], ["Si", 0.7434, 0.4964, 0.312], ["Si", 0.125, 0.125, 0.2734], ["Si", 0.375, 0.375, 0.2734], ["Si", 0.125, 0.625, 0.2734], ["Si", 0.375, 0.875, 0.2734], ["Si", 0.625, 0.125, 0.2734], ["Si", 0.875, 0.375, 0.2734], ["Si", 0.625, 0.625, 0.2734], ["Si", 0.875, 0.875, 0.2734], ["Si", 0.0, 0.0, 0.2343], ["Si", 0.25, 0.25, 0.2343], ["Si", 0.0, 0.5, 0.2343], ["Si", 0.25, 0.75, 0.2343], ["Si", 0.5, 0.0, 0.2343], ["Si", 0.75, 0.25, 0.2343], ["Si", 0.5, 0.5, 0.2343], ["Si", 0.75, 0.75, 0.2343], ["Si", 0.125, 0.375, 0.1953], ["Si", 0.375, 0.125, 0.1953], ["Si", 0.125, 0.875, 0.1953], ["Si", 0.375, 0.625, 0.1953], ["Si", 0.625, 0.375, 0.1953], ["Si", 0.875, 0.125, 0.1953], ["Si", 0.625, 0.875, 0.1953], ["Si", 0.875, 0.625, 0.1953], ["Si", 0.0, 0.25, 0.1562], ["Si", 0.25, 0.0, 0.1562], ["Si", 0.0, 0.75, 0.1562], ["Si", 0.25, 0.5, 0.1562], ["Si", 0.5, 0.25, 0.1562], ["Si", 0.75, 0.0, 0.1562], ["Si", 0.5, 0.75, 0.1562], ["Si", 0.75, 0.5, 0.1562], ["Si", 0.125, 0.125, 0.1172], ["Si", 0.375, 0.375, 0.1172], ["Si", 0.125, 0.625, 0.1172], ["Si", 0.375, 0.875, 0.1172], ["Si", 0.625, 0.125, 0.1172], ["Si", 0.875, 0.375, 0.1172], ["Si", 0.625, 0.625, 0.1172], ["Si", 0.875, 0.875, 0.1172], ["Si", 0.9966, 0.0038, 0.0808], ["Si", 0.2483, 0.2598, 0.0757], ["Si", 0.9976, 0.4972, 0.0781], ["Si", 0.2531, 0.7514, 0.0787], ["Si", 0.4982, 0.0043, 0.0765], ["Si", 0.7456, 0.2521, 0.0765], ["Si", 0.4907, 0.503, 0.0764], ["Si", 0.7472, 0.7509, 0.0805], ["Si", 0.1177, 0.3847, 0.0341], ["Si", 0.3792, 0.1389, 0.037], ["Si", 0.1275, 0.8843, 0.0444], ["Si", 0.3632, 0.6299, 0.0347], ["Si", 0.6125, 0.3746, 0.0381], ["Si", 0.8724, 0.1176, 0.0398], ["Si", 0.6289, 0.8726, 0.0401], ["Si", 0.8651, 0.6214, 0.0427], ["Si", 0.0095, 0.2256, 0.001], ["Si", 0.2216, 0.0309, 0.004], ["Si", 0.9972, 0.754, 0.0114], ["Si", 0.1965, 0.5528, 0.9938], ["Si", 0.5229, 0.233, 0.9866], ["Si", 0.7925, 0.9513, 0.0025], ["Si", 0.5191, 0.737, 0.0005], ["Si", 0.7167, 0.5265, 0.0022], ["O", 0.4859, 0.4697, 0.5314], ["O", 0.7175, 0.8054, 0.5582], ["O", 0.9586, 0.6687, 0.7598], ["Nb", 0.7702, 0.2565, 0.6048], ["O", 0.1896, 0.0975, 0.7379], ["Nb", 0.7869, 0.3181, 0.9354], ["O", 0.4143, 0.2453, 0.8002], ["O", 0.865, 0.8768, 0.7912], ["O", 0.8461, 0.3455, 0.5615], ["O", 0.2311, 0.0639, 0.8178], ["Nb", 0.5317, 0.8727, 0.7266], ["O", 0.3963, 0.4259, 0.6116], ["O", 0.6822, 0.3589, 0.7942], ["O", 0.9229, 0.437, 0.8077], ["O", 0.008, 0.2086, 0.7778], ["O", 0.8901, 0.4853, 0.4938], ["O", 0.8727, 0.8712, 0.4008], ["O", 0.4432, 0.3322, 0.96], ["O", 0.3491, 0.1794, 0.5713], ["Nb", 0.8613, 0.6302, 0.466], ["O", 0.7379, 0.9855, 0.9603], ["O", 0.0648, 0.8961, 0.8491], ["Nb", 0.2373, 0.8726, 0.8586], ["Nb", 0.5043, 0.5044, 0.5854], ["O", 0.0141, 0.2631, 0.4921], ["O", 0.8693, 0.8761, 0.9013], ["O", 0.1807, 0.3466, 0.8158], ["O", 0.8421, 0.667, 0.6465], ["Ga", 0.5008, 0.1263, 0.5557], ["Nb", 0.7324, 0.9982, 0.9067], ["O", 0.8667, 0.9337, 0.6392], ["O", 0.3743, 0.8743, 0.4045], ["O", 0.8801, 0.1386, 0.605], ["O", 0.5703, 0.247, 0.7223], ["O", 0.9494, 0.0155, 0.7187], ["Nb", 0.4669, 0.3738, 0.9076], ["O", 0.8729, 0.6798, 0.843], ["O", 0.7869, 0.163, 0.5033], ["O", 0.0179, 0.0335, 0.4319], ["O", 0.5903, 0.8953, 0.7755], ["O", 0.7527, 0.9586, 0.8481], ["Ga", 0.2378, 0.5697, 0.9018], ["O", 0.3733, 0.3704, 0.4014], ["O", 0.088, 0.541, 0.6527], ["O", 0.4879, 0.0982, 0.9618], ["O", 0.901, 0.8511, 0.9905], ["O", 0.1291, 0.2359, 0.8768], ["Nb", 0.5836, 0.4954, 0.4864], ["Nb", 0.0241, 0.3628, 0.8598], ["O", 0.6253, 0.8206, 0.6381], ["O", 0.6664, 0.243, 0.9704], ["O", 0.5068, 0.9675, 0.5751], ["O", 0.4775, 0.6794, 0.5842], ["O", 0.9347, 0.9535, 0.5533], ["Nb", 0.8626, 0.5942, 0.795], ["O", 0.0166, 0.7806, 0.692], ["O", 0.855, 0.2718, 0.7305], ["O", 0.2089, 0.6964, 0.4295], ["Nb", 0.5801, 0.8216, 0.5874], ["O", 0.3956, 0.5163, 0.8902], ["O", 0.1019, 0.8753, 0.7635], ["Nb", 0.2382, 0.9635, 0.7698], ["Ga", 0.0426, 0.3857, 0.6485], ["O", 0.9275, 0.263, 0.9634], ["Ga", 0.7669, 0.5191, 0.6479], ["O", 0.6864, 0.3665, 0.487], ["O", 0.4768, 0.8122, 0.9611], ["O", 0.1405, 0.0543, 0.6148], ["O", 0.6179, 0.6311, 0.9872], ["Nb", 0.9001, 0.8493, 0.8492], ["O", 0.7474, 0.6837, 0.426], ["O", 0.0908, 0.6617, 0.9872], ["O", 0.9006, 0.3849, 0.8959], ["Nb", 0.6551, 0.086, 0.4704], ["O", 0.5675, 0.9592, 0.9005], ["Ga", 0.607, 0.5719, 0.7322], ["Nb", 0.2569, 0.1851, 0.6153], ["O", 0.2173, 0.2152, 0.4302], ["O", 0.9135, 0.7598, 0.4943], ["O", 0.8651, 0.3783, 0.6436], ["O", 0.9765, 0.5758, 0.4282], ["O", 0.8948, 0.2275, 0.8403], ["O", 0.1124, 0.5013, 0.8741], ["O", 0.6323, 0.3748, 0.9016], ["Nb", 0.99, 0.9595, 0.6034], ["O", 0.3075, 0.8427, 0.8121], ["O", 0.7759, 0.4688, 0.9631], ["O", 0.688, 0.6204, 0.4947], ["O", 0.2362, 0.5167, 0.9509], ["O", 0.3644, 0.9027, 0.7363], ["O", 0.7113, 0.6037, 0.7726], ["Nb", 0.8567, 0.3173, 0.5093], ["O", 0.726, 0.1927, 0.4298], ["O", 0.0688, 0.2713, 0.687], ["O", 0.5619, 0.9999, 0.6924], ["O", 0.7223, 0.9391, 0.4861], ["Ga", 0.0194, 0.6852, 0.6471], ["O", 0.5461, 0.0251, 0.4306], ["Nb", 0.0274, 0.1674, 0.7267], ["O", 0.2382, 0.7325, 0.8873], ["Ga", 0.5268, 0.1559, 0.676], ["O", 0.5181, 0.5139, 0.4365], ["O", 0.6714, 0.2278, 0.6563], ["O", 0.1174, 0.1279, 0.9883], ["Ga", 0.7293, 0.3088, 0.6994], ["O", 0.7291, 0.1275, 0.7832], ["O", 0.1894, 0.0589, 0.4984], ["Nb", 0.8393, 0.2567, 0.7928], ["Nb", 0.5336, 0.3199, 0.7712], ["O", 0.6263, 0.2107, 0.5797], ["O", 0.7672, 0.1602, 0.9036], ["O", 0.6608, 0.4782, 0.6087], ["Ga", 0.7222, 0.9694, 0.7959], ["O", 0.8714, 0.3735, 0.4046], ["O", 0.3756, 0.1734, 0.6555], ["O", 0.2772, 0.9631, 0.9661], ["O", 0.3271, 0.9776, 0.8907], ["Ga", 0.826, 0.8735, 0.5223], ["Nb", 0.2628, 0.2255, 0.838], ["Nb", 0.1074, 0.1403, 0.4653], ["O", 0.5322, 0.1303, 0.5045], ["O", 0.6942, 0.4792, 0.6955], ["Ga", 0.774, 0.8179, 0.6622], ["O", 0.4877, 0.4727, 0.7542], ["Nb", 0.4274, 0.9609, 0.9373], ["Nb", 0.9407, 0.842, 0.7338], ["O", 0.7723, 0.8298, 0.7151], ["O", 0.3885, 0.2548, 0.8772], ["O", 0.5411, 0.7087, 0.7112], ["O", 0.0539, 0.8023, 0.6108], ["O", 0.1474, 0.3124, 0.6134]]}, "structure_after_r2scan": {"lattice_angstrom": [[10.88, 0.0, 0.0], [0.0, 10.88, 0.0], [0.0, 0.0, 34.819]], "sites_fractional": [["Si", 0.9785, 0.9748, 0.3894], ["Si", 0.2741, 0.2686, 0.3894], ["Si", 0.968, 0.4844, 0.3888], ["Si", 0.2717, 0.7638, 0.3954], ["Si", 0.4796, 0.9715, 0.3909], ["Si", 0.7759, 0.2642, 0.3899], ["Si", 0.4763, 0.4769, 0.3905], ["Si", 0.7789, 0.7629, 0.3862], ["Si", 0.1249, 0.3784, 0.3544], ["Si", 0.3777, 0.1209, 0.3524], ["Si", 0.1306, 0.871, 0.3537], ["Si", 0.3758, 0.627, 0.3529], ["Si", 0.6264, 0.3725, 0.3535], ["Si", 0.8789, 0.1232, 0.3506], ["Si", 0.6243, 0.8697, 0.3524], ["Si", 0.876, 0.6222, 0.3462], ["Si", 0.0038, 0.2516, 0.313], ["Si", 0.2481, 0.9996, 0.3132], ["Si", 0.0062, 0.7523, 0.312], ["Si", 0.2495, 0.5022, 0.3136], ["Si", 0.5014, 0.2484, 0.3132], ["Si", 0.7478, 0.9992, 0.3129], ["Si", 0.5007, 0.7468, 0.3125], ["Si", 0.7445, 0.497, 0.3116], ["Si", 0.125, 0.125, 0.2734], ["Si", 0.375, 0.375, 0.2734], ["Si", 0.125, 0.625, 0.2734], ["Si", 0.375, 0.875, 0.2734], ["Si", 0.625, 0.125, 0.2734], ["Si", 0.875, 0.375, 0.2734], ["Si", 0.625, 0.625, 0.2734], ["Si", 0.875, 0.875, 0.2734], ["Si", 0.0, 0.0, 0.2343], ["Si", 0.25, 0.25, 0.2343], ["Si", 0.0, 0.5, 0.2343], ["Si", 0.25, 0.75, 0.2343], ["Si", 0.5, 0.0, 0.2343], ["Si", 0.75, 0.25, 0.2343], ["Si", 0.5, 0.5, 0.2343], ["Si", 0.75, 0.75, 0.2343], ["Si", 0.125, 0.375, 0.1953], ["Si", 0.375, 0.125, 0.1953], ["Si", 0.125, 0.875, 0.1953], ["Si", 0.375, 0.625, 0.1953], ["Si", 0.625, 0.375, 0.1953], ["Si", 0.875, 0.125, 0.1953], ["Si", 0.625, 0.875, 0.1953], ["Si", 0.875, 0.625, 0.1953], ["Si", 0.0, 0.25, 0.1562], ["Si", 0.25, 0.0, 0.1562], ["Si", 0.0, 0.75, 0.1562], ["Si", 0.25, 0.5, 0.1562], ["Si", 0.5, 0.25, 0.1562], ["Si", 0.75, 0.0, 0.1562], ["Si", 0.5, 0.75, 0.1562], ["Si", 0.75, 0.5, 0.1562], ["Si", 0.125, 0.125, 0.1172], ["Si", 0.375, 0.375, 0.1172], ["Si", 0.125, 0.625, 0.1172], ["Si", 0.375, 0.875, 0.1172], ["Si", 0.625, 0.125, 0.1172], ["Si", 0.875, 0.375, 0.1172], ["Si", 0.625, 0.625, 0.1172], ["Si", 0.875, 0.875, 0.1172], ["Si", 0.9984, 0.0021, 0.0806], ["Si", 0.2506, 0.2574, 0.0754], ["Si", 0.9984, 0.4966, 0.0783], ["Si", 0.2539, 0.7511, 0.0786], ["Si", 0.4995, 0.003, 0.0764], ["Si", 0.7466, 0.2513, 0.0767], ["Si", 0.4926, 0.5016, 0.076], ["Si", 0.7483, 0.7498, 0.0803], ["Si", 0.1192, 0.3838, 0.0344], ["Si", 0.3812, 0.1349, 0.036], ["Si", 0.1291, 0.8829, 0.0438], ["Si", 0.3653, 0.63, 0.0345], ["Si", 0.6156, 0.3728, 0.0372], ["Si", 0.8728, 0.116, 0.0397], ["Si", 0.6311, 0.8727, 0.0394], ["Si", 0.8669, 0.6205, 0.0426], ["Si", 0.0127, 0.2229, 0.002], ["Si", 0.224, 0.028, 0.0034], ["Si", 0.999, 0.7521, 0.0117], ["Si", 0.1983, 0.5512, 0.995], ["Si", 0.5249, 0.2331, 0.9892], ["Si", 0.7961, 0.9497, 0.0018], ["Si", 0.5234, 0.7353, 0.0004], ["Si", 0.7205, 0.5252, 0.0022], ["O", 0.4995, 0.4599, 0.5296], ["O", 0.7253, 0.8021, 0.556], ["O", 0.9344, 0.6652, 0.7596], ["Nb", 0.7734, 0.254, 0.601], ["O", 0.2039, 0.0791, 0.7309], ["Nb", 0.7893, 0.3114, 0.9369], ["O", 0.4695, 0.2348, 0.8002], ["O", 0.8733, 0.9038, 0.7883], ["O", 0.8475, 0.3484, 0.5594], ["O", 0.2619, 0.0664, 0.8083], ["Nb", 0.5666, 0.8744, 0.723], ["O", 0.3997, 0.4164, 0.6077], ["O", 0.744, 0.4046, 0.7837], ["O", 0.9527, 0.4389, 0.8101], ["O", 0.0496, 0.2376, 0.7688], ["O", 0.8976, 0.4856, 0.4925], ["O", 0.8744, 0.8715, 0.4002], ["O", 0.4482, 0.329, 0.9599], ["O", 0.3534, 0.1758, 0.5687], ["Nb", 0.8697, 0.6308, 0.4643], ["O", 0.7453, 0.9851, 0.9589], ["O", 0.0661, 0.8941, 0.8479], ["Nb", 0.238, 0.8646, 0.8586], ["Nb", 0.5108, 0.4968, 0.5829], ["O", 0.0199, 0.2577, 0.4917], ["O", 0.8632, 0.8701, 0.8969], ["O", 0.2466, 0.3536, 0.8093], ["O", 0.8422, 0.6675, 0.6427], ["Ga", 0.5037, 0.1204, 0.5523], ["Nb", 0.7345, 0.9983, 0.9054], ["O", 0.8779, 0.9369, 0.6378], ["O", 0.3738, 0.8745, 0.4039], ["O", 0.887, 0.1386, 0.602], ["O", 0.592, 0.2392, 0.7195], ["O", 0.9581, 0.0176, 0.7192], ["Nb", 0.4771, 0.3731, 0.9085], ["O", 0.8578, 0.6863, 0.8365], ["O", 0.7874, 0.168, 0.5017], ["O", 0.0207, 0.0328, 0.4311], ["O", 0.6125, 0.9313, 0.7707], ["O", 0.7599, 0.9744, 0.8454], ["Ga", 0.247, 0.5652, 0.9035], ["O", 0.3767, 0.3704, 0.4018], ["O", 0.0824, 0.5376, 0.6519], ["O", 0.4925, 0.0941, 0.9619], ["O", 0.9035, 0.8487, 0.9898], ["O", 0.1471, 0.2306, 0.8671], ["Nb", 0.5898, 0.4956, 0.4832], ["Nb", 0.0311, 0.3613, 0.859], ["O", 0.6346, 0.8256, 0.6342], ["O", 0.6699, 0.2377, 0.9696], ["O", 0.5094, 0.9603, 0.5701], ["O", 0.4881, 0.671, 0.5833], ["O", 0.9425, 0.9504, 0.5517], ["Nb", 0.8375, 0.5826, 0.7927], ["O", 0.0054, 0.7736, 0.6908], ["O", 0.8731, 0.2635, 0.7256], ["O", 0.2177, 0.6941, 0.4301], ["Nb", 0.586, 0.8177, 0.5841], ["O", 0.4061, 0.5175, 0.8925], ["O", 0.1123, 0.865, 0.758], ["Nb", 0.2585, 0.9494, 0.7664], ["Ga", 0.0474, 0.381, 0.6436], ["O", 0.9313, 0.2575, 0.9636], ["Ga", 0.7717, 0.5173, 0.6458], ["O", 0.6967, 0.3708, 0.4809], ["O", 0.4808, 0.812, 0.961], ["O", 0.1481, 0.058, 0.6122], ["O", 0.6208, 0.6286, 0.9864], ["Nb", 0.8984, 0.854, 0.845], ["O", 0.753, 0.6834, 0.4255], ["O", 0.0928, 0.6599, 0.9874], ["O", 0.9109, 0.371, 0.8943], ["Nb", 0.6574, 0.0857, 0.4678], ["O", 0.5711, 0.9596, 0.8994], ["Ga", 0.607, 0.5687, 0.7302], ["Nb", 0.2629, 0.191, 0.6125], ["O", 0.2256, 0.212, 0.4304], ["O", 0.9233, 0.7602, 0.4928], ["O", 0.8692, 0.3737, 0.6421], ["O", 0.9831, 0.5746, 0.4267], ["O", 0.9245, 0.2145, 0.832], ["O", 0.129, 0.4895, 0.8745], ["O", 0.6424, 0.3763, 0.9023], ["Nb", 0.9993, 0.9603, 0.6014], ["O", 0.3015, 0.831, 0.8115], ["O", 0.7807, 0.4651, 0.9632], ["O", 0.696, 0.6174, 0.4935], ["O", 0.2383, 0.5114, 0.9522], ["O", 0.3919, 0.8955, 0.7377], ["O", 0.692, 0.6334, 0.7719], ["Nb", 0.864, 0.3179, 0.5068], ["O", 0.7291, 0.1898, 0.4277], ["O", 0.0843, 0.2549, 0.6777], ["O", 0.5603, 0.9986, 0.687], ["O", 0.7285, 0.9422, 0.4855], ["Ga", 0.0197, 0.6846, 0.6452], ["O", 0.5482, 0.021, 0.4297], ["Nb", 0.0538, 0.1616, 0.7209], ["O", 0.2399, 0.7266, 0.8876], ["Ga", 0.5336, 0.1587, 0.6736], ["O", 0.525, 0.5202, 0.4335], ["O", 0.6785, 0.2267, 0.6526], ["O", 0.1206, 0.1271, 0.9883], ["Ga", 0.7476, 0.3056, 0.6946], ["O", 0.7307, 0.174, 0.7847], ["O", 0.193, 0.0509, 0.4977], ["Nb", 0.8836, 0.2804, 0.7865], ["Nb", 0.5844, 0.3037, 0.7709], ["O", 0.6309, 0.201, 0.5772], ["O", 0.7722, 0.1602, 0.9018], ["O", 0.6653, 0.4672, 0.6075], ["Ga", 0.7366, 0.009, 0.7944], ["O", 0.8738, 0.3731, 0.4038], ["O", 0.3827, 0.1787, 0.6522], ["O", 0.2769, 0.9645, 0.9638], ["O", 0.331, 0.9724, 0.8883], ["Ga", 0.8329, 0.8719, 0.5201], ["Nb", 0.2912, 0.2248, 0.8342], ["Nb", 0.1143, 0.1354, 0.4645], ["O", 0.5349, 0.1347, 0.5016], ["O", 0.7064, 0.4777, 0.6943], ["Ga", 0.7819, 0.8212, 0.6599], ["O", 0.5168, 0.4509, 0.7548], ["Nb", 0.4302, 0.9603, 0.9372], ["Nb", 0.9487, 0.8431, 0.7347], ["O", 0.7648, 0.8425, 0.7121], ["O", 0.4072, 0.2541, 0.8763], ["O", 0.548, 0.7077, 0.7084], ["O", 0.061, 0.8027, 0.61], ["O", 0.1529, 0.3181, 0.6069]]}, "definitions": "The barrier for holes is the channel's valence edge less the insulator's, and that for electrons is the insulator's conduction edge less the channel's. By our own rule, the glass's valence edge passes over one filled level for every 20 anions, which in oxides usually puts it 0.2 to 0.7 eV under the highest, and with nitrogen can put it further. Its conduction edge passes over up to as many empty levels that are spread over fewer than ten atoms.", "run_times": ["r²SCAN and HSE06 on the channel's crystal in our DFT code (8 atoms): 26 s on 16 vCPUs (Intel Xeon).", "melt, quench and vibrations of the glass with PET-MAD, 6 runs (96 atoms): 2,056 to 3,158 s each on 4 vCPUs (AMD EPYC).", "r²SCAN relaxation of the glass in our DFT code, 6 runs (96 atoms): 209 to 588 s each on 16 vCPUs (AMD EPYC, Intel Xeon).", "levels of the glass in our DFT code, once with HSE06 and twice with dielectric-dependent PBE0, 6 runs (96 atoms): 271 to 577 s each on 16 vCPUs (AMD EPYC, Intel Xeon).", "melt and quench of the insulator on the channel with PET-MAD, 10 runs (219 atoms): 1,063 to 1,536 s each on 16 vCPUs (AMD EPYC).", "r²SCAN relaxation of the stack in our DFT code, 10 runs (219 atoms): 153 to 436 s each on 16 vCPUs (AMD EPYC, Intel Xeon)."]}